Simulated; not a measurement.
{"formula": "BaZrO3", "space_group": "Pm-3m", "property": "a structure, formation energy and energy above competing phases from up to four learned potentials", "method": {"name": "a look by learned potentials, starting from the crystal as relaxed in r²SCAN", "program": "UPET 0.3.1; MACE 0.3.16; ASE 3.30", "run_in": "the learned potential PET-MAD", "as_run": ["Learned potentials relaxed the crystal again, with its symmetry kept, so the structure and all values here come from their relaxations and not from DFT's. They give no moments and no gap. This is PET-MAD's structure."], "in_general": "Up to four learned potentials, and not DFT, relax the crystal, its elements and its likeliest competing phases: PET-MAD 1.6 and PET-OMATPES, which learned r²SCAN, and PET-OMat and MACE-MPA-0, which learned PBE. The first that suits it gives the values. None has dispersion or tells magnetic orders apart. For nine in ten dense, nonmagnetic crystals, volume was within 1% of r²SCAN's, and energy above competing phases within 25 meV per atom. ASE relaxes each structure, and our own scripts compare their energies. A gas is taken as a solid, with a fixed correction to r²SCAN's gas in the potentials that learned that functional."}, "notes": ["potential | learned from | space group | volume (Å³ per atom) | formation energy (eV per atom) | height above the lowest mixture (meV per atom)", "Fixed settings of the potentials' relaxations of a crystal and its competing phases, unless a run says otherwise: BFGS moves the atoms and the cell together, in steps of up to 0.15 Å, until the forces are under 0.003 eV/Å or ten energies in a row lie within 0.04 meV per atom. It stops after 300 steps, or fewer in a cell of over 20 atoms, and has then settled only if its energy moved by under 2 meV per atom in the last fifth of those steps."], "structure": {"cell": {"a": 4.205}, "sites": [["Ba", "1a", 0, 0, 0], ["Zr", "1b", 0.5, 0.5, 0.5], ["O", "3c", 0, 0.5, 0.5]], "relaxed_in": "r²SCAN", "starting_structure": "a measured one from the Crystallography Open Database"}, "values": {"volume_in_a_learned_potential_at_its_own_relaxed_structure_in_Å³_per_atom": 14.84, "formation_energy_in_a_learned_potential_at_its_own_relaxed_structures_in_eV_per_atom": -3.611, "energy_above_competing_phases_in_a_learned_potential_at_its_own_relaxed_structures_in_meV_per_atom": -49}, "notes_on_the_results": {"notes": ["Learned potentials relaxed the crystal again, with its symmetry kept, so the structure and all values here come from their relaxations and not from DFT's. They give no moments and no gap. This is PET-MAD's structure.", "Relaxed BaZrO₃: space group Pm-3m, 5 atoms in the primitive cell, 14.84 Å³ per atom, 6.19 g/cm³", "{\"group\": \"Pm-3m\", \"cell\": {\"a\": 4.202}, \"sites\": [[\"Ba\", \"1a\", 0, 0, 0], [\"Zr\", \"1b\", 0.5, 0.5, 0.5], [\"O\", \"3c\", 0, 0.5, 0.5]]}", "Neighbours: Ba has 12 O at 2.97 Å [BaO₁₂ cuboctahedron]. Zr has 6 O at 2.10 Å [ZrO₆ octahedron]. O has 2 Zr at 2.10 Å (180° apart) and 4 Ba at 2.97 Å. The shortest Ba–Zr distance is 3.64 Å.", "PET-MAD | r²SCAN | Pm-3m | 14.84 | −3.611 | −49", "PET-OMATPES | r²SCAN | Pm-3m | 14.86 | −3.623 | −52", "PET-OMat | PBE | Pm-3m | 15.19 | −3.281 | −46", "MACE-MPA-0 | PBE | Pm-3m | 15.42 | −3.168 | −42", "Each potential's energies are on its own scale. It relaxed the elements too, and the listed phases that were likeliest to compete: 7 compounds of other formulas. In PET-MAD the energy above these competing phases is −49 meV per atom, which is the height above the mixture.", "In each potential, the lowest mixture is 85% Ba₄Zr₃O₁₀ (from Alexandria, space group I4/mmm) and 15% ZrO₂ (from the Materials Project, space group P2_1/c), by atoms.", "Relaxing the crystal took 2 steps in PET-MAD, 2 steps in PET-OMATPES (from PET-MAD's result), 3 steps in PET-OMat and 3 steps in MACE-MPA-0."]}, "run_times": {"this_calculation": ["The learned potentials MACE-MPA-0, PET-MAD, PET-OMat and PET-OMATPES, relaxation in each, 15 runs: from 15 s (5 atoms) to 48 s (8 atoms) on 4 vCPUs (AMD EPYC), summing to 7.9 min."]}}